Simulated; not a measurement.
{"formula": "UOs3", "space_group": "Pm-3m", "property": "plasma frequency and Fermi velocity", "method": {"name": "r²SCAN", "program": "The DFT code and BoltzTraP2 26.3.1", "known_error": "In our tests on 28 metals, its plasma frequencies missed the measured ones by 13% in the median and were mostly too high, most of all in the magnets Fe and FeSn, at 1.7 and 2.6 times the measured."}, "notes": ["BoltzTraP2 interpolated the bands from 140 irreducible k-points. The sums over the Fermi surface are at 300 K, without spin–orbit coupling. The plasma frequency is Drude's, unscreened. All electrons are taken to have one mean free path λ, which isn't calculated. Correlations that make electrons heavier are left out.", "In reality an actinide's 5f bands are much changed by spin–orbit coupling and by correlation, which are left out, so these figures are only a rough guide wherever those bands reach the Fermi level.", "The remaining notes are on the crystal's structure and ground state.", "DFT can miss strong correlation in the 5f bands of uranium, so the real states at the Fermi level may be quite different."], "structure": {"cell": {"a": 4.005}, "sites": [["U", "1a", 0, 0, 0], ["Os", "3c", 0, 0.5, 0.5]], "relaxed_in": "r²SCAN", "starting_structure": "a calculated one from the Open Quantum Materials Database"}, "values": {"plasma_frequency_eV": 7.24, "rms_fermi_velocity_1e5_m_per_s": 6.88, "resistivity_times_mean_free_path_1e-16_ohm_m2": 6.61}, "ground_state": {"method": "r²SCAN", "program": "dft", "energy_above_hull_meV_per_atom": 0, "magnetic_order": "none"}, "notes_on_the_results": {"notes": ["On their own k-mesh, these sums have 0.68 states per eV and atom at the Fermi level."]}, "run_times": {"this_property": ["r²SCAN single point with band energies, 3 runs (4 atoms, 686 k-points): from 4 s (bands at 55 k-points) to 28 s (bands at 320 k-points) on 4 vCPUs, summing to 37 s.", "BoltzTraP2, band interpolation and Boltzmann transport, 2 runs (4 atoms, 7 bands): 8 s (55 irreducible k-points) and 10 s (140 irreducible k-points) on 4 vCPUs (AMD EPYC).", "Together these used 3.7 vCPU-minutes."]}}